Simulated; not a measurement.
{"formula": "C14H11ErN2O11", "space_group": "P-1", "property": "refractive index and optical absorption", "method": {"name": "r²SCAN+rVV10 by independent particles, moved to HSE06's gap, without excitons, local fields, phonons or spin–orbit coupling", "program": "our DFT code", "known_error": "We have no test with 4f electrons held in the core, and in our tests on 54 other crystals with direct gaps over 1.2 eV, it missed the refractive index measured below the gap by 3% on average."}, "notes": ["The onsets share the error of HSE06's gap. In our tests on six semiconductors with 4f electrons in the core, HSE06's gap was narrower than the measured one, mostly an edge of absorption, by 0.35 eV on average and by up to 0.6.", "Coordinates of k are in the reciprocal axes of the conventional cell.", "The remaining notes are on the crystal's structure and ground state.", "Er is calculated as trivalent, with its 4f electrons held in the core, so their moment and levels are left out. Its PAW file is pslibrary's, regenerated with an added f projector that was set by agreement with VASP.", "The gap in r²SCAN+rVV10 is usually too narrow, but the 4f levels that are left out, above all Pr's and Tb's, can really lie inside a wide gap, and make the real one narrower still."], "structure": {"cell": {"a": 9.093, "b": 9.064, "c": 9.108, "alpha": 87.72, "beta": 86.6, "gamma": 86.47}, "sites": [["N", "2i", 0.124, 0.3664, 0.2689], ["N", "2i", 0.1694, 0.6236, 0.1486], ["H", "2i", 0.0226, 0.9409, 0.5874], ["H", "2i", 0.1019, 0.0378, 0.8145], ["H", "2i", 0.1587, 0.99, 0.0784], ["H", "2i", 0.2508, 0.8041, 0.6745], ["H", "2i", 0.3011, 0.1967, 0.9474], ["H", "2i", 0.329, 0.4858, 0.4616], ["H", "2i", 0.399, 0.1277, 0.0634], ["H", "2i", 0.4084, 0.1807, 0.6707], ["H", "2i", 0.3955, 0.635, 0.4001], ["H", "2i", 0.3911, 0.899, 0.4361], ["H", "2i", 0.5061, 0.8031, 0.5334], ["Er", "2i", 0.368, 0.4187, 0.1489], ["C", "2i", 0.0012, 0.4487, 0.2393], ["C", "2i", 0.0181, 0.8326, 0.6404], ["C", "2i", 0.0239, 0.1323, 0.8267], ["C", "2i", 0.0311, 0.6052, 0.2008], ["C", "2i", 0.0684, 0.2712, 0.7792], ["C", "2i", 0.1158, 0.2303, 0.3286], ["C", "2i", 0.1181, 0.8838, 0.114], ["C", "2i", 0.137, 0.6141, 0.7499], ["C", "2i", 0.1445, 0.7557, 0.6859], ["C", "2i", 0.2118, 0.7575, 0.1059], ["C", "2i", 0.2135, 0.2781, 0.6955], ["C", "2i", 0.261, 0.1522, 0.3644], ["C", "2i", 0.2735, 0.5467, 0.8174], ["C", "2i", 0.3666, 0.7635, 0.0393], ["O", "2i", 0.2321, 0.364, 0.5905], ["O", "2i", 0.2552, 0.4539, 0.9225], ["O", "2i", 0.2574, 0.0308, 0.4329], ["O", "2i", 0.3065, 0.1887, 0.0537], ["O", "2i", 0.3137, 0.1786, 0.7406], ["O", "2i", 0.3579, 0.5417, 0.3724], ["O", "2i", 0.3764, 0.2198, 0.3247], ["O", "2i", 0.3943, 0.5949, 0.7697], ["O", "2i", 0.4027, 0.8785, 0.9738], ["O", "2i", 0.4487, 0.6428, 0.0518], ["O", "2i", 0.4616, 0.8103, 0.4365]], "relaxed_in": "r²SCAN+rVV10", "starting_structure": "a measured one from the Crystallography Open Database"}, "values": {"refractive_index_at_long_wavelengths": 1.8, "electronic_permittivity": 3.24, "refractive_index_at_589_nm": 1.86, "refractive_index_at_589_nm_by_polarisation": {"at 22° from c": 1.57, "at 22° from a": 1.93, "at 30° from b": 2.04}, "birefringence_at_long_wavelengths": 0.411, "birefringence_at_589_nm": 0.471, "abbe_number": 18, "onset_of_direct_absorption_at_1_per_μm_eV": 3.92, "onset_above_band_gap_eV": 0.09, "onset_of_direct_absorption_at_10_per_μm_eV": 4.01, "direct_absorption_at_589_nm_per_μm": 0, "efficiency_of_an_ideal_solar_cell_0.5_μm_thick_by_direct_absorption_percent": 0.1}, "ground_state": {"method": "r²SCAN+rVV10", "program": "our DFT code", "energy_above_hull_meV_per_atom": 158, "magnetic_order_without_4f_moments": "none"}, "notes_on_the_results": {"notes": ["Every transition is moved up by 0.87 eV, which makes the least direct gap 3.88 eV, as in HSE06. The band gap in HSE06 is 3.83 eV, and without phonons nothing is absorbed between the two.", "The transition across r²SCAN+rVV10's least direct gap, at the zone-boundary point k = (0, 0, 0.5), is weak: its Kane energy 2|p|²/m is 0.03 eV, as a mean over polarisations. The first transition at that point whose mean Kane energy is 1 eV or more lies 0.98 eV higher.", "Some polarisation reaches 1 per μm at 3.89 eV, and at 4.20 eV all of them do, a spread of 0.31 eV. The first polarisation lies at 26° from b and the last at 7° from c, 67° apart.", "Up to 11 eV, the mean ε₂, smoothed by 0.1 eV, has peaks of 4.3 at 4.8 eV, 2.1 at 5.9 eV, 1.3 at 7.4 eV and 1.5 at 8.2 eV.", "Local fields would lower the index and the absorption most for light polarised perpendicular to its chains. The 4f electrons of Er are held in the core, so every transition from or to them is missing, and the real crystal can absorb light below these onsets.", "The remaining notes are on the crystal's structure and ground state.", "Its volume ends 6% smaller than in the measured structure from which it began. The calculation leaves out thermal and zero-point expansion."]}, "run_times": {"this_property": ["Our DFT code, HSE06 single point with band energies (78 atoms, 8 k-points, bands at 5 k-points): 5.5 min on 32 vCPUs (AMD EPYC).", "Our DFT code, r²SCAN+rVV10 single point with independent-particle optics (78 atoms, 3×3×3 k-mesh, 348 bands, k·p interpolation between the k-points): 85 s on 16 vCPUs (AMD EPYC).", "Our DFT code, r²SCAN+rVV10 single point with independent-particle optics (78 atoms, 3×3×3 k-mesh, 1 k-point for the optics, 118 empty bands): 69 s on 16 vCPUs (AMD EPYC).", "Together these used 3.6 vCPU-hours."]}}